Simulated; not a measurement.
{"formula": "V3MoMn2", "space_group": "P4/mmm", "property": "altermagnetism and spin splitting", "method": {"name": "r²SCAN", "program": "dft", "known_error": "Its classing of a given order agreed with a second analysis for all 137 antiferromagnets in our tests, so it is as sure as the calculated order and structure."}, "notes": ["In the calculated order, spins are opposed in all of the Mn–V1 pairs at 2.58 Å and in all of the Mn–V2 pairs at 2.63 Å. An element's sites are numbered as they come in the structure. The real crystal's pattern can be another.", "The remaining notes are on the crystal's structure and ground state.", "r²SCAN can give a metal moments that are too large, or that the real one lacks, and can choose the wrong order.", "r²SCAN's large moments on V made several metals' volumes over 5% too large in our tests."], "structure": {"cell": {"a": 3.02, "c": 9.005}, "sites": [["V", "1a", 0, 0, 0], ["V", "2g", 0, 0, 0.3315], ["Mo", "1d", 0.5, 0.5, 0.5], ["Mn", "2h", 0.5, 0.5, 0.1616]], "relaxed_in": "r²SCAN", "starting_structure": "a calculated one from the Alexandria database"}, "values": {"is_altermagnet": false, "largest_spin_moment_within_a_sphere_μB": 2.81}, "ground_state": {"method": "r²SCAN", "program": "dft", "energy_above_hull_meV_per_atom": 26, "magnetic_order": "antiferromagnetic"}, "notes_on_the_results": {"notes": ["It isn't an altermagnet, since a translation takes one spin's atoms to the other's, which makes the two spins' bands the same at every k-point. None of the orders that were searched is one."]}}